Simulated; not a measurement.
{"series": "Cl on C's site in 3C-SiC, at each charge, as a scatterer of heat", "what_changes": "the charge", "about": "These values are gathered from the members' own records, and the series may have further members that aren't given here. A pair of members is compared in the methods that have both. The methods disagree on it if two put it in opposite orders, each by more than any stated margin, and it's otherwise too close to tell if one is within that margin. Signs are counted likewise. A percentage is null where the mean size is within the margin. Agreement between methods doesn't show that they're right.", "quantities": [{"quantity": "the thermal resistivity that 1e20 defects per cm³ add at 300 K, in m K/kW", "methods_and_checks": ["Each value is from VASP's force constants in that method, our T-matrix for one defect, and phono3py's Boltzmann equation, with our own sum over the three lowest branches. HSE06 and PBEsol take part of their force constants from r²SCAN, so the three aren't independent. Scattering by free carriers is left out, and for dopants that give them the measured added resistivity is typically four times r²SCAN's. For other impurities r²SCAN's is typically off by a factor of 1.6, either way. Both missed our pass mark of 1.5. Defects nearly always lower the conductivity, so the tally of signs says little here."], "members": [{"member": "a charge of +3", "r²SCAN": 2.15, "HSE06": 2.17, "PBEsol": 2.43}, {"member": "a charge of +2", "r²SCAN": 2.51, "HSE06": 2.4, "PBEsol": 2.64}, {"member": "a charge of +1", "r²SCAN": 2.65, "HSE06": 2.55, "PBEsol": 2.78}], "agreement": {"all methods": {"on_each_member's_sign": {"agree": 3, "disagree": 0}, "on_each_pair's_order": {"agree": 3, "disagree": 0}}, "HSE06 against r²SCAN": {"on_each_member's_sign": {"agree": 3, "disagree": 0}, "on_each_pair's_order": {"agree": 3, "disagree": 0}, "mean_difference": -0.0633, "mean_absolute_difference_as_percent_of_the_mean_size": 3.1, "mean_absolute_difference_in_changes_between_members_as_percent_of_their_mean_size": 26.0}, "PBEsol against r²SCAN": {"on_each_member's_sign": {"agree": 3, "disagree": 0}, "on_each_pair's_order": {"agree": 3, "disagree": 0}, "mean_difference": 0.18, "mean_absolute_difference_as_percent_of_the_mean_size": 7.4, "mean_absolute_difference_in_changes_between_members_as_percent_of_their_mean_size": 30.0}}}, {"quantity": "the fall in the conductivity, as a mean over directions, at 300 K with 1e20 defects per cm³, in per cent", "methods_and_checks": ["Each value is from VASP's force constants in that method, our T-matrix for one defect, and phono3py's Boltzmann equation, with our own sum over the three lowest branches. HSE06 and PBEsol take part of their force constants from r²SCAN, so the three aren't independent. Scattering by free carriers is left out, and for dopants that give them the measured added resistivity is typically four times r²SCAN's. For other impurities r²SCAN's is typically off by a factor of 1.6, either way. Both missed our pass mark of 1.5. Defects nearly always lower the conductivity, so the tally of signs says little here."], "members": [{"member": "a charge of +3", "r²SCAN": 50.6, "HSE06": 52.9, "PBEsol": 52.9}, {"member": "a charge of +2", "r²SCAN": 54.5, "HSE06": 55.4, "PBEsol": 55.0}, {"member": "a charge of +1", "r²SCAN": 55.9, "HSE06": 56.9, "PBEsol": 56.3}], "agreement": {"margin": 1.0, "all methods": {"on_each_member's_sign": {"agree": 3, "disagree": 0}, "on_each_pair's_order": {"agree": 3, "disagree": 0}}, "HSE06 against r²SCAN": {"on_each_member's_sign": {"agree": 3, "disagree": 0}, "on_each_pair's_order": {"agree": 3, "disagree": 0}, "mean_difference": 1.4, "mean_absolute_difference_as_percent_of_the_mean_size": 2.6, "mean_absolute_difference_in_changes_between_members_as_percent_of_their_mean_size": 26.4}, "PBEsol against r²SCAN": {"on_each_member's_sign": {"agree": 3, "disagree": 0}, "on_each_pair's_order": {"agree": 3, "disagree": 0}, "mean_difference": 1.07, "mean_absolute_difference_as_percent_of_the_mean_size": 2.0, "mean_absolute_difference_in_changes_between_members_as_percent_of_their_mean_size": 35.8}}}, {"quantity": "the guest's mean stiffness against being moved alone, as a change in per cent from that of the atom that it replaces", "methods_and_checks": ["Each value is from VASP's force constants in that method, our T-matrix for one defect, and phono3py's Boltzmann equation, with our own sum over the three lowest branches. HSE06 and PBEsol take part of their force constants from r²SCAN, so the three aren't independent. Scattering by free carriers is left out, and for dopants that give them the measured added resistivity is typically four times r²SCAN's. For other impurities r²SCAN's is typically off by a factor of 1.6, either way. Both missed our pass mark of 1.5."], "members": [{"member": "a charge of +3", "r²SCAN": -56.0, "HSE06": -57.0, "PBEsol": -58.0}, {"member": "a charge of +2", "r²SCAN": -60.0, "HSE06": -60.0, "PBEsol": -61.0}, {"member": "a charge of +1", "r²SCAN": -63.0, "HSE06": -63.0, "PBEsol": -63.0}], "agreement": {"margin": 2.0, "all methods": {"on_each_member's_sign": {"agree": 3, "disagree": 0}, "on_each_pair's_order": {"agree": 2, "disagree": 0, "too_close_to_tell": 1}}, "HSE06 against r²SCAN": {"on_each_member's_sign": {"agree": 3, "disagree": 0}, "on_each_pair's_order": {"agree": 3, "disagree": 0}, "mean_difference": -0.333, "mean_absolute_difference_as_percent_of_the_mean_size": 0.6, "mean_absolute_difference_in_changes_between_members_as_percent_of_their_mean_size": 14.3}, "PBEsol against r²SCAN": {"on_each_member's_sign": {"agree": 3, "disagree": 0}, "on_each_pair's_order": {"agree": 2, "disagree": 0, "too_close_to_tell": 1}, "mean_difference": -1.0, "mean_absolute_difference_as_percent_of_the_mean_size": 1.7, "mean_absolute_difference_in_changes_between_members_as_percent_of_their_mean_size": 28.6}}}]}